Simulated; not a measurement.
{"formula": "MgAu3", "space_group": "P6_3/mmc", "property": "Mössbauer parameters", "of": {"nucleus": "197Au"}, "method": {"name": "r²SCAN", "program": "dft", "known_error": "Those of linear gold(I) were 11 to 38% too small, and those of square-planar gold(III) up to 1.9 mm/s off, most of all where the measured one is near zero."}, "notes": ["Spin–orbit coupling is left out, which can move the gradients at and beside Au. In our tests it moved some heavy elements' by next to nothing, and Bi's in Bi₂Se₃ by over half.", "Where the asymmetry is near 1, the signs and Vzz's axis say little."], "values": {"sites": {"Au": {"isomer_shift_mm_per_s": null, "quadrupole_splitting_mm_per_s": -0.75, "Vzz_1e21_V_per_m2": -6.37, "asymmetry": 0.86, "Vzz_axis": "at right angles to c"}}}, "structure": {"cell": {"a": 5.795, "c": 4.759}, "sites": [["Mg", "2c", "1/3", "2/3", 0.25], ["Au", "6h", 0.8318, 0.6636, 0.25]], "relaxed_in": "r²SCAN", "starting_structure": "a calculated one from the Materials Project"}, "ground_state": {"method": "r²SCAN", "program": "dft", "energy_above_hull_meV_per_atom": 6, "magnetic_order": "none"}, "notes_on_the_results": {"notes": ["The parameters are for atoms at rest. Velocities are for the γ ray of 77.3 keV. The splitting has the sign of eQVzz, for the ground level's tabulated quadrupole moment Q of +547 mb (Stone, IAEA, INDC(NDS)-0833, 2021).", "At Au the isomer shift comes out as +1.32 mm/s.", "By Löwdin's projections in the DFT code, Au's d orbitals hold 9.79 electrons, and dxy + dx²−y² − (dxz + dyz)/2 − dz² is +0.01, with z along the axis of Vzz. These counts move charge from anions to cations, so they compare only between sites with like neighbours, and to about 0.03 electron. A positive imbalance makes Vzz more positive, but uneven p orbitals, which aren't counted, often outweigh it.", "The isomer shift is against a source in Pt, from the density at the nucleus by a straight line that is fitted to the measured shifts of 12 sites. It misses those by nearly a fifth of their range, so the shift isn't given as a value.", "The remaining notes are on the crystal's structure and ground state.", "The crystal lies 6 meV per atom above another structure of this formula, one from the Materials Project in space group Cmcm."]}, "run_times": {"this_property": ["r²SCAN single point with electric field gradients (8 atoms, 3,332 k-points): 89 s on 4 vCPUs (Intel Xeon).", "r²SCAN single point with electric field gradients on a coarser k-mesh as a check (8 atoms, 1,694 k-points): 33 s on 4 vCPUs (Intel Xeon).", "r²SCAN single point (8 atoms, 810 k-points): 23 s on 4 vCPUs (Intel Xeon).", "Together these used 9.7 vCPU-minutes."]}}